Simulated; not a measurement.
{"formula": "Ca8Mn5Ti3O24", "space_group": "P4/mmm", "property": "orbital make-up of the electronic states", "method": {"name": "r²SCAN+U (U = 1.7 eV on Mn and 1.4 eV on Ti), with Löwdin's projections of the states", "program": "our DFT code", "known_error": "In our tests on eleven compounds of Cr to Ni, VASP's U, which acts on other orbitals than our DFT code's, gave the d states 1 to 9 points more of the valence edge, in one made the lowest empty state another band's, and moved the d states' centre up by up to 0.4 eV and the anion's p down by up to 0.6 in the five where those were compared, while another choice of orbitals often changes a share by 10 to 60% of itself."}, "notes": ["Our DFT code projects the states on free atoms' orbitals, made orthogonal by Löwdin's method, and our own script averages over energy, so counts and shares are approximate.", "A shell's centre is the mean energy of the middle 80% of its filled states, over all its element's atoms, and its marks are the means around their 10% and 90% points. Its count includes its share of the bonds, so a formally empty shell has one too.", "What a shell has below the lowest energy that is counted, as in the 2s bands of N, O and F, is left out, so its count can be short.", "Energies are from the valence-band top, and states are counted down to −12 eV. A shell may have gaps between its marks, so its centre is a mean and needn't be a level. Weight in a distant band can pull a mark far out, and the centre too.", "The U lowers the filled states of the shell that it acts on and raises the empty ones, so these figures depend on its size.", "The shares of the highest filled and the lowest empty state are means over any states that are degenerate with them. Those within 0.3 eV can differ, since a flatter band nearby can outweigh that state.", "The rest of the states lies in shells that aren't named, such as most elements' outer s, or in no orbital, as between the atoms. Most metals' empty p shells aren't projected on, so their neighbours' counts and shares take in part of that weight.", "The empty d shell of Ca is projected on for the shares, and not for the counts.", "The d shell of Ca is wide enough to take in part of the neighbours' states, so its weight in the filled states can be too high.", "The remaining notes are on the crystal's structure and ground state.", "In our tests on oxides, the gap in r²SCAN with a U missed measured ones by 0.5 eV on average, and was about as often too wide as too narrow.", "r²SCAN+U can choose the wrong magnetic order, or give one to a crystal that really has none."], "values": {"filled_shells": {"Mn 3d": {"electrons_per_atom": 4.8, "centre_eV": -4.51, "lower_mark_eV": -5.9, "upper_mark_eV": -1.4}, "Ti 3d": {"electrons_per_atom": 2.0, "centre_eV": -3.84, "lower_mark_eV": -5.2, "upper_mark_eV": -1.8}, "O 2p": {"electrons_per_atom": 5.1, "centre_eV": -2.74, "lower_mark_eV": -5.3, "upper_mark_eV": -0.7}}, "shares_within_0.3_eV_of_the_valence_band_top_percent": {"O 2p": 98, "Ca 3d": 1, "the rest": 1}, "shares_within_0.3_eV_of_the_conduction_band_bottom_percent": {"Mn 3d": 79, "O 2p": 11, "the rest": 9}, "shares_of_the_highest_filled_state_percent": {"O 2p": 99, "Ca 3d": 1}, "shares_of_the_lowest_empty_state_percent": {"Mn 3d": 85, "O 2p": 4, "Ca 3d": 1, "the rest": 10}, "other_spins_edge_below_the_valence_band_top_eV": 0.07, "other_spins_edge_above_the_conduction_band_bottom_eV": 0.0, "top_and_bottom_have_opposite_spins": false}, "structure": {"cell": {"a": 7.557, "c": 7.55}, "sites": [["Ca", "8r", 0.2481, 0.2481, 0.2442], ["Mn", "1a", 0, 0, 0], ["Mn", "1b", 0, 0, 0.5], ["Mn", "1c", 0.5, 0.5, 0], ["Mn", "2f", 0, 0.5, 0], ["Ti", "1d", 0.5, 0.5, 0.5], ["Ti", "2e", 0, 0.5, 0.5], ["O", "2g", 0, 0, 0.2486], ["O", "2h", 0.5, 0.5, 0.2446], ["O", "4i", 0, 0.5, 0.2446], ["O", "4l", 0.2495, 0, 0], ["O", "4m", 0.2456, 0, 0.5], ["O", "4n", 0.2496, 0.5, 0], ["O", "4o", 0.2494, 0.5, 0.5]], "relaxed_in": "r²SCAN+U (U = 1.7 eV on Mn and 1.4 eV on Ti)", "starting_structure": "a calculated one from the Materials Project"}, "ground_state": {"method": "r²SCAN+U", "program": "our DFT code", "energy_above_hull_meV_per_atom": 61, "magnetic_order": "ferrimagnetic"}, "run_times": {"this_property": ["Our DFT code, r²SCAN+U single point with density of states, 2 runs (40 atoms, 4×4×4 k-mesh, 8×8×8 k-mesh for the density of states, spin-polarised): 2.3 to 5.2 min each on 16 vCPUs (AMD EPYC).", "Of these, the runs added for the analysis of the shells (methods run: r²SCAN+U) used 36 vCPU-minutes.", "Of these, the runs added for the analysis of the band edges (methods run: r²SCAN+U) used 83 vCPU-minutes.", "A calculation may also rest on runs that weren't added for it."]}}